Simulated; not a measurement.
{"material": "amorphous Ge₁₅S₅₀Te₃₅", "nominal_atomic_percent": {"Ge": 15.0, "S": 50.0, "Te": 35.0}, "how_its_cells_were_made": "A learned potential (a NEP) cooled 6 melts of about 100 atoms (starting temperature 1200 K) at 0.7 K/ps, under 0.3 GPa, and another, PET-MAD, annealed them. VASP, in r²SCAN+rVV10 without spin, then relaxed each glass's atoms and volume at 0 K. The melts were cooled under a load, which was chosen to bring six trial glasses near their measured densities. So fast a quench leaves more disorder than a real glass has, and the composition may really crystallise or unmix.", "cell": "Number 5 of 6. One cell's values scatter about the glass's.", "atoms_in_the_cell": {"Ge": 15, "S": 50, "Te": 35}, "structure": {"method": "A learned potential's quench, last relaxed in r²SCAN+rVV10 by our DFT code.", "cubic_cell_side_angstrom": 14.506, "positions_angstrom": {"Ge": [[0.08, 3.86, 1.64], [10.25, 6.1, 5.31], [1.52, 6.15, 0.49], [4.43, 3.35, 7.07], [11.32, 5.32, 8.3], [10.71, 7.63, 2.85], [12.14, 3.13, 13.61], [10.76, 8.99, 0.24], [6.34, 2.23, 9.67], [10.36, 5.19, 11.66], [4.71, 5.91, 2.06], [5.56, 5.5, 11.35], [3.39, 5.72, 5.02], [1.16, 3.37, 6.25], [8.16, 8.05, 12.16]], "S": [[6.86, 6.45, 12.96], [8.82, 6.89, 3.81], [12.37, 3.6, 1.28], [0.7, 13.56, 7.41], [3.02, 2.29, 5.69], [1.87, 12.55, 4.17], [6.08, 1.91, 7.44], [5.72, 3.01, 1.15], [0.37, 5.93, 2.41], [12.0, 3.93, 6.66], [0.34, 7.58, 13.77], [5.0, 11.11, 2.47], [3.45, 3.99, 8.93], [2.7, 12.84, 11.99], [4.72, 1.2, 10.73], [12.3, 10.02, 13.51], [4.04, 9.75, 8.1], [7.13, 9.59, 10.94], [6.92, 4.38, 9.96], [1.32, 4.0, 14.31], [10.05, 2.44, 13.19], [9.87, 6.77, 7.41], [10.32, 3.88, 5.45], [3.51, 4.44, 3.2], [8.66, 9.21, 14.04], [10.56, 9.8, 2.34], [11.25, 6.88, 0.83], [4.55, 0.09, 2.32], [12.13, 6.93, 4.42], [6.56, 4.87, 1.38], [0.68, 2.17, 3.01], [1.5, 5.61, 6.17], [10.45, 3.94, 9.8], [7.68, 13.81, 10.65], [5.24, 5.22, 6.19], [13.24, 1.43, 12.66], [5.44, 7.51, 3.45], [3.59, 7.85, 4.34], [0.26, 2.79, 8.17], [8.3, 1.18, 10.1], [13.34, 6.24, 8.59], [10.15, 0.61, 7.02], [4.64, 7.15, 10.17], [3.56, 7.02, 0.49], [14.13, 2.77, 4.67], [9.0, 4.24, 13.16], [10.02, 7.33, 11.12], [12.43, 5.06, 12.52], [4.08, 4.33, 12.53], [1.63, 10.93, 2.96]], "Te": [[8.4, 14.11, 5.45], [14.36, 14.03, 9.65], [2.29, 1.95, 9.51], [2.19, 7.12, 10.32], [12.33, 0.23, 6.22], [11.08, 1.15, 2.72], [8.19, 10.07, 8.68], [0.2, 0.34, 14.27], [0.94, 9.63, 6.73], [10.51, 10.84, 10.58], [5.46, 10.46, 13.59], [3.1, 13.61, 7.63], [12.93, 10.01, 9.39], [7.3, 13.77, 13.01], [5.97, 8.65, 7.32], [13.21, 13.1, 1.34], [4.25, 11.14, 11.2], [3.61, 14.11, 0.15], [10.0, 13.33, 13.9], [8.57, 1.88, 1.75], [9.24, 10.89, 5.91], [3.28, 11.19, 0.71], [6.4, 13.08, 2.21], [13.49, 7.54, 10.61], [5.38, 2.36, 13.19], [7.45, 2.05, 4.26], [13.45, 10.59, 5.19], [11.21, 13.39, 11.52], [14.02, 10.54, 0.71], [6.65, 10.28, 5.13], [0.62, 11.78, 11.03], [2.0, 8.87, 12.45], [12.06, 12.07, 7.06], [3.16, 11.31, 5.96], [10.11, 13.2, 3.5]]}}, "density": {"method": "The volume that VASP's r²SCAN+rVV10 gave after the learned potential's quench.", "known_error": "It was about 4% under the measured density in 32 chalcogenide glasses and films.", "g_per_cm3": 3.89}, "thermal_conductivity": {"method": "Calculated by the harmonic theory of Allen and Feldman, in r²SCAN+rVV10 without spin, by our plane-wave PAW DFT code. That relaxed the cell's atoms again at its volume, to 0.003 eV/Å, and found its force constants by perturbation theory, at 300 eV and Γ. They were interpolated to 4×4×4 wavevectors, with the long-ranged forces of the Born charges. A mode's diffusivity sums its couplings to the others by the heat flux, and we gave that sum's delta function a Gaussian's standard deviation of 0.46 meV, which is four spacings of the lower half of the modes. The modes have Bose–Einstein statistics, and the structure is frozen at every temperature. Anharmonicity, the long free paths of sound waves, any electrons' heat and a film's interfaces are left out.", "known_error": "It usually reads low, and it failed its check on changes. For about 35 chalcogenide glasses and films at room temperature, it gave a median of about 0.75 of the measured value, and 0.6 to 1.15 for eight in ten. Most bulk selenides read about 0.7, as did Ge₂Sb₂Te₅, the best-measured film, while one laboratory's films and two Te-rich glasses mostly read high. It followed the changes among bulk Ge–Ga–Se glasses, but among like tellurides it did worse than assuming none. Other temperatures are unchecked, and many such glasses soften or crystallise below 600 K.", "at_300_k_w_per_m_k": 0.144, "along_x_y_and_z_at_300_k_w_per_m_k": [0.138, 0.111, 0.182], "by_temperature_w_per_m_k": {"100 K": 0.127, "150 K": 0.136, "200 K": 0.14, "250 K": 0.142, "300 K": 0.144, "400 K": 0.145, "500 K": 0.146, "600 K": 0.146}}, "dielectric_response": {"method": "Perturbation theory in r²SCAN+rVV10 by our DFT code, on one shifted k-point, with the ions' part from the harmonic modes at Γ. One soft mode can dominate that part in a cell.", "known_error": "These weren't checked against measurements, and defect levels in a quenched cell's gap can inflate them. In 99 chalcogenide cells the electronic constant was a median 6% above that of a method in VASP, and the static one 9%. In this cell, the program warned that the k-points may be too few for this response.", "electronic_dielectric_constant": 8.8, "static_dielectric_constant": 15.3, "mean_born_charges_e": {"Ge": 2.89, "S": -1.36, "Te": 0.71}}, "run_times": ["r²SCAN+rVV10 relaxation, perturbation theory with a field and Allen–Feldman sums in our DFT code (100 atoms): 774 s on 16 vCPUs (AMD EPYC)."]}